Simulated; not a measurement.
{"formula": "PtIrSe4", "space_group": "P2/m", "property": "electric field gradients and quadrupole couplings", "method": {"name": "r²SCAN+rVV10", "program": "dft", "known_error": "These runs use's own PAW data, which differ from the ground state's."}, "notes": ["The gradients are for atoms at rest. Vzz is the tensor's principal value of largest size. A coupling is the size of eQVzz/h, for the isotope's tabulated quadrupole moment Q (Stone, IAEA, INDC(NDS)-0833, 2021). A site's number counts its element's sites in the structure's order.", "Spin–orbit coupling is left out, which can move the gradients at and beside Pt and Ir. In our tests it moved some heavy elements' by next to nothing, and Bi's in Bi₂Se₃ by over half."], "caution": "Some of these results are doubtful; see the notes after them.", "structure": {"cell": {"a": 5.039, "b": 3.72, "c": 6.437, "beta": 90.45}, "sites": [["Pt", "1a", 0, 0, 0], ["Ir", "1f", 0, 0.5, 0.5], ["Se", "2m", 0.2549, 0, 0.3407], ["Se", "2n", 0.2528, 0.5, 0.8311]], "relaxed_in": "r²SCAN+rVV10", "starting_structure": "a calculated one from the Alexandria database"}, "values": {"sites": {"Pt": {"Vzz_1e21_V_per_m2": null}, "Ir": {"Vzz_1e21_V_per_m2": 11.4, "asymmetry": 0.02, "Vzz_axis": "along a", "isotope": "191Ir", "quadrupole_coupling_size_MHz": 224, "highest_NQR_line_MHz": 112}, "Se1": {"Vzz_1e21_V_per_m2": 11.8, "asymmetry": 0.16}, "Se2": {"Vzz_1e21_V_per_m2": -9.84, "asymmetry": 0.05}}}, "ground_state": {"method": "r²SCAN+rVV10", "program": "dft", "energy_above_hull_meV_per_atom": 20, "magnetic_order": "none"}, "notes_on_the_results": {"notes": ["In 10²¹ V/m², Vzz comes out as +8.58 (asymmetry 0.62) at Pt. That isn't given as a value, since it's what is left of large parts that cancel, on which our codes have disagreed.", "By Löwdin's projections in the DFT code, Ir's d orbitals hold 7.90 electrons, and dxy + dx²−y² − (dxz + dyz)/2 − dz² is 0.00, with z along the axis of Vzz. These counts move charge from anions to cations, so they compare only between sites with like neighbours, and to about 0.03 electron. A positive imbalance makes Vzz more positive, but uneven p orbitals, which aren't counted, often outweigh it.", "The gradient at Ir is less sure than the known error says.", "At Se1 and Se2, a coarser mesh of k-points may change the gradient by up to a quarter, or by 0.04 × 10²¹ V/m² where it is small."]}, "run_times": {"this_property": ["r²SCAN+rVV10 single point with electric field gradients (6 atoms, 3,240 k-points): 78 s on 16 vCPUs (Intel Xeon).", "r²SCAN+rVV10 single point with electric field gradients on a coarser k-mesh as a check (6 atoms, 1,512 k-points): 2.0 min on 4 vCPUs (Intel Xeon).", "r²SCAN+rVV10 single point (6 atoms, 700 k-points): 12 s on 16 vCPUs (AMD EPYC).", "Together these used 32 vCPU-minutes."]}}